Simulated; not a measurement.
{"material": "amorphous SiO₂/largely crystalline HfO₂ with an oxide layer of 75% Y and 25% P", "family": "dipole layers between amorphous silica and largely crystalline hafnia", "design": {"dopant": "P", "codopant": "Y", "share": 75}, "added_cations_1e14_per_cm2": {"P": 1.81, "Y": 5.44}, "method": "Learned potentials made this structure. NEP89 quenched the two films, and PET-MAD relaxed them, and then, with every mass set to 25 u, melted the middle of the stack at 5000 K, held it at 3200 K for 4.5 ps, cooled it to 1400 K in 9 ps and then to 100 K, and relaxed it. r²SCAN at 500 eV (PAW, Γ point, dipole correction) then relaxed it for up to 12 steps, towards 0.12 eV/Å. Atoms tagged 0 stayed where the potentials put them, and those tagged 2 moved as one body. The undoped stacks' and crystalline oxides' values were calculated beforehand in the DFT code, with the same PAW files. A threshold shift is the vacuum step of a blank, which is the same stack with a layer of HfO₂, less this stack's. In trials with P alone, no chain of bonds joined the silica to the hafnia in 3 of 16 cells. The shift of such a cell is that of two separate faces with the oxide between them, and not of a bonded gate stack.", "check_against_measurements": "This method missed its check: for six elements, differences between mean shifts were 0.32 V off, where 0.25 was allowed and predicting no change gives 0.44. That supports a large change's direction, and not its size. The other quantities are unchecked. No measured shift was compared for P. Measured with Y alone, in other stacks: −0.14 V for 0.1 nm of its oxide, and −0.22 V for 0.7 nm (Zheng et al., IEEE Transactions on Electron Devices, 2022).", "limits": "There is no silicon channel, gate metal or fixed charge, and the layer was put at the interface by hand. The potentials have no explicit long-range electrostatics. PET-MAD's energies favour large dipoles more than r²SCAN's do, so it probably exaggerates differences between layers. The slab's free faces can set its gap. The melt's height is fixed by an assumed volume for each oxide, which the added thickness mostly repeats.", "note": "This is one small glass. Its step scatters from glass to glass by 0.6 to 1.2 V, depending on the layer, so only the mean of many is a prediction. A state's shares are as the DFT code divides it among the atoms, and another division would give other shares.", "zero_of_the_shifts": "The blank only adds HfO₂ to HfO₂, which should shift nothing, yet its vacuum step lies 0.26 ± 0.05 V from that of the stack with no layer, for an unknown cause. So the zero of these shifts is unsure by about that much, and those from the blank were mostly more negative than the measured ones.", "threshold_shift_of_all_cells_V": {"mean": -0.339, "standard_error": 0.076, "cells": 128, "mean_from_the_stack_with_no_layer": -0.074}, "r2SCAN": {"vacuum_step_hafnia_less_silica_eV": -0.612, "slab_gap_eV": 4.425, "highest_filled_state_shares": {"Si": 0.0, "O": 0.95, "Hf": 0.02, "Y": 0.02, "P": 0.0}, "lowest_empty_state_shares": {"Si": 0.18, "O": 0.66, "Hf": 0.01, "Y": 0.14, "P": 0.01}, "threshold_shift_V": -1.41, "largest_force_left_eV_per_angstrom": 0.287, "dopants": {"P": {"effective_coordination_number": 3.94, "oxygen_bond_angstrom": 1.538, "share_of_its_oxygens_on_Si": 0.25, "share_of_its_oxygens_on_Hf": 0.12}, "Y": {"effective_coordination_number": 5.06, "oxygen_bond_angstrom": 2.247, "share_of_its_oxygens_on_Si": 0.43, "share_of_its_oxygens_on_Hf": 0.24}}, "Si_O_Si_bridges": 42, "oxygens_on_one_Si": 12, "O_O_bonds": 0}, "structure_from_the_learned_potentials": {"cell_angstrom": [10.5, 10.5, 30.0], "elements": "Si O Si O Si O Si Si O O O Si O Si O O O Si O O O O Si O Si O O O O Si O O O O O O Si Si Si Si Si O O O O O Si O O O O O O O O O Si O O O Si Si O O O Si O Si O O Si Si O O Hf Hf O O Hf O Hf O O O O Hf Hf O Hf O Hf O O Hf O O O O O Hf O Hf O O O O Hf O O O O Hf O O Hf O O Hf Hf O O Hf O Hf Hf O Hf O O O Hf O O O Hf O O O O O O Hf Hf O O Y P O O Y O Y O O O O Y O O Y P O Y O O O", "tags": "0101000011111101111111011001100100101110100001111000001000010100110100101212211221211221122211122111212111112212111122111222121212212212221212221111111111111111111111", "positions_angstrom": [[3.743, 9.258, 7.488], [5.833, 3.098, 11.111], [0.996, 9.025, 6.647], [6.422, 2.856, 15.817], [5.669, 6.847, 7.654], [3.729, 0.395, 7.702], [1.188, 6.043, 6.327], [9.689, 3.949, 6.096], [10.295, 9.07, 12.312], [5.948, 7.858, 17.333], [10.357, 5.972, 15.243], [8.747, 1.457, 9.568], [10.06, 6.758, 12.335], [1.731, 3.993, 10.776], [6.398, 7.084, 9.079], [8.8, 7.691, 14.23], [3.901, 3.0, 15.981], [9.257, 7.198, 15.737], [0.462, 4.772, 10.115], [2.109, 7.38, 12.977], [5.575, 5.108, 16.947], [1.379, 2.464, 10.324], [3.985, 4.706, 6.448], [9.74, 0.832, 13.645], [5.184, 3.961, 15.773], [5.349, 4.508, 5.523], [6.988, 3.467, 7.356], [8.45, 2.909, 10.238], [1.271, 7.825, 10.521], [10.188, 5.199, 8.761], [9.614, 4.097, 7.723], [1.282, 0.83, 12.311], [8.946, 6.193, 9.046], [3.477, 3.138, 6.687], [5.459, 9.451, 13.877], [4.702, 2.614, 8.769], [6.627, 6.417, 17.194], [8.796, 8.04, 12.614], [4.437, 2.888, 10.342], [4.295, 1.884, 7.384], [7.37, 3.662, 11.228], [2.595, 9.152, 6.339], [4.532, 5.652, 7.699], [8.241, 4.316, 5.39], [0.747, 9.041, 8.257], [3.348, 4.144, 10.449], [0.874, 7.695, 12.074], [8.023, 7.558, 11.219], [6.585, 1.043, 13.177], [8.18, 1.117, 6.352], [0.695, 7.567, 5.98], [9.844, 1.242, 8.362], [0.072, 10.287, 6.158], [0.232, 5.026, 5.51], [1.896, 10.379, 10.105], [2.716, 5.594, 5.923], [6.854, 4.629, 6.205], [5.634, 1.477, 6.572], [7.288, 1.22, 8.763], [7.916, 6.392, 16.221], [9.772, 1.103, 6.71], [10.197, 0.278, 12.241], [5.046, 8.304, 7.151], [3.22, 8.6, 8.881], [7.202, 5.175, 10.7], [7.654, 6.546, 9.998], [6.85, 6.189, 6.715], [1.77, 8.922, 9.47], [0.929, 5.877, 7.938], [10.278, 2.436, 5.912], [2.128, 1.185, 10.955], [7.044, 1.832, 7.267], [6.608, 10.404, 19.177], [2.964, 3.057, 22.597], [6.774, 1.35, 17.76], [1.716, 6.549, 24.183], [5.819, 4.803, 24.607], [9.485, 6.553, 19.032], [2.635, 10.13, 20.382], [0.569, 4.8, 24.61], [1.716, 3.051, 24.183], [4.019, 3.179, 18.837], [8.214, 3.05, 22.598], [6.778, 2.907, 19.052], [9.79, 3.151, 19.08], [9.627, 8.299, 23.079], [6.966, 3.051, 24.184], [4.095, 8.41, 20.91], [2.947, 2.982, 20.509], [0.571, 8.3, 24.604], [4.378, 8.303, 23.079], [5.493, 10.053, 22.794], [4.193, 4.749, 20.971], [5.422, 4.67, 19.331], [1.531, 6.659, 18.817], [0.571, 1.301, 24.606], [8.213, 6.554, 22.597], [8.953, 1.279, 20.836], [2.749, 0.674, 15.28], [5.278, 8.575, 19.111], [3.012, 4.804, 24.555], [8.055, 6.506, 20.465], [0.242, 6.548, 22.794], [4.434, 6.565, 19.172], [6.841, 8.159, 20.386], [2.324, 6.295, 15.814], [8.101, 9.858, 20.479], [9.325, 9.886, 18.942], [0.244, 3.051, 22.793], [2.962, 10.05, 22.596], [1.574, 8.386, 20.574], [9.628, 4.799, 23.08], [1.288, 10.033, 18.57], [9.363, 8.25, 20.936], [10.331, 1.184, 18.476], [0.956, 1.759, 16.991], [8.263, 1.305, 24.555], [1.714, 10.05, 24.18], [0.222, 8.31, 18.898], [1.638, 1.602, 19.814], [7.032, 5.928, 18.693], [9.628, 1.302, 23.079], [5.82, 1.301, 24.609], [6.964, 6.552, 24.182], [8.258, 3.197, 20.462], [3.013, 8.301, 24.554], [2.823, 6.654, 20.41], [3.012, 1.303, 24.548], [3.951, 1.262, 21.026], [8.26, 4.802, 24.552], [4.378, 4.802, 23.08], [9.448, 4.851, 20.944], [8.263, 8.302, 24.555], [8.212, 10.053, 22.598], [0.255, 5.004, 19.159], [5.492, 3.052, 22.795], [2.963, 6.552, 22.597], [5.821, 8.304, 24.606], [6.887, 4.767, 20.804], [0.24, 10.05, 22.793], [3.852, 9.964, 18.833], [4.38, 1.301, 23.078], [6.966, 10.052, 24.184], [5.492, 6.553, 22.792], [8.054, 3.66, 12.691], [4.745, 1.013, 14.813], [6.826, 10.086, 13.735], [10.028, 8.057, 16.818], [8.642, 1.362, 17.199], [1.013, 1.875, 14.875], [1.722, 4.71, 20.457], [3.096, 1.266, 17.498], [9.78, 3.243, 14.784], [1.587, 4.345, 12.342], [0.793, 4.667, 17.196], [7.8, 9.392, 12.734], [8.083, 2.043, 14.622], [1.562, 4.259, 14.812], [9.385, 0.593, 10.851], [3.095, 5.601, 13.803], [1.182, 5.313, 15.901], [3.683, 1.622, 11.122], [9.994, 4.646, 13.298], [4.976, 4.784, 14.394], [7.472, 10.368, 15.098], [5.156, 0.673, 16.857]]}, "structure_after_r2SCAN": {"cell_angstrom": [10.5, 10.5, 30.0], "elements": "Si O Si O Si O Si Si O O O Si O Si O O O Si O O O O Si O Si O O O O Si O O O O O O Si Si Si Si Si O O O O O Si O O O O O O O O O Si O O O Si Si O O O Si O Si O O Si Si O O Hf Hf O O Hf O Hf O O O O Hf Hf O Hf O Hf O O Hf O O O O O Hf O Hf O O O O Hf O O O O Hf O O Hf O O Hf Hf O O Hf O Hf Hf O Hf O O O Hf O O O Hf O O O O O O Hf Hf O O Y P O O Y O Y O O O O Y O O Y P O Y O O O", "tags": "0101000011111101111111011001100100101110100001111000001000010100110100101212211221211221122211122111212111112212111122111222121212212212221212221111111111111111111111", "positions_angstrom": [[3.743, 9.258, 7.488], [5.731, 3.128, 11.068], [0.996, 9.025, 6.647], [5.86, 2.607, 15.496], [5.669, 6.847, 7.654], [3.729, 0.395, 7.702], [1.188, 6.043, 6.327], [9.689, 3.949, 6.096], [10.124, 9.069, 12.346], [5.184, 7.547, 17.011], [9.821, 5.9, 15.25], [8.728, 1.455, 9.563], [9.933, 6.776, 12.344], [1.649, 3.984, 10.794], [6.398, 7.084, 9.079], [8.302, 7.51, 14.085], [3.331, 2.886, 15.201], [8.61, 7.03, 15.621], [0.412, 4.797, 10.131], [1.944, 7.462, 13.023], [4.918, 4.787, 16.666], [1.251, 2.467, 10.334], [3.985, 4.706, 6.448], [9.546, 0.854, 13.597], [4.707, 3.761, 15.329], [5.349, 4.508, 5.523], [6.988, 3.467, 7.356], [8.412, 2.895, 10.253], [1.197, 7.89, 10.556], [10.188, 5.199, 8.761], [9.614, 4.097, 7.723], [1.153, 0.798, 12.282], [8.946, 6.193, 9.046], [3.477, 3.138, 6.687], [5.134, 9.471, 13.312], [4.702, 2.614, 8.769], [5.924, 6.13, 16.918], [8.602, 8.03, 12.562], [4.339, 2.897, 10.328], [4.295, 1.884, 7.384], [7.267, 3.636, 11.194], [2.595, 9.152, 6.339], [4.532, 5.652, 7.699], [8.241, 4.316, 5.39], [0.747, 9.041, 8.257], [3.234, 4.132, 10.377], [0.724, 7.743, 12.094], [7.94, 7.574, 11.138], [6.427, 1.065, 12.91], [8.18, 1.117, 6.352], [0.695, 7.567, 5.98], [9.844, 1.242, 8.362], [0.072, 10.287, 6.158], [0.232, 5.026, 5.51], [1.896, 10.409, 10.055], [2.716, 5.594, 5.923], [6.854, 4.629, 6.205], [5.634, 1.477, 6.572], [7.288, 1.22, 8.763], [7.271, 6.164, 16.01], [9.772, 1.103, 6.71], [10.058, 0.268, 12.24], [5.046, 8.304, 7.151], [3.22, 8.6, 8.881], [7.193, 5.152, 10.661], [7.637, 6.517, 9.967], [6.85, 6.189, 6.715], [1.763, 8.931, 9.482], [0.929, 5.877, 7.938], [10.278, 2.436, 5.912], [2.016, 1.191, 10.951], [7.044, 1.832, 7.267], [5.947, 10.071, 18.827], [2.149, 2.758, 22.347], [6.184, 1.028, 17.457], [0.9, 6.25, 23.933], [5.003, 4.505, 24.357], [8.726, 6.277, 18.782], [1.911, 9.814, 20.172], [-0.246, 4.501, 24.36], [0.901, 2.752, 23.933], [3.256, 2.855, 18.549], [7.398, 2.752, 22.348], [6.081, 2.588, 18.737], [9.09, 2.865, 18.858], [8.812, 8.0, 22.829], [6.15, 2.753, 23.934], [3.34, 8.061, 20.675], [2.192, 2.664, 20.237], [-0.244, 8.001, 24.354], [3.563, 8.004, 22.829], [4.678, 9.754, 22.544], [3.431, 4.43, 20.696], [4.662, 4.33, 19.046], [0.755, 6.417, 18.657], [-0.244, 1.003, 24.356], [7.397, 6.256, 22.347], [8.13, 1.007, 20.634], [2.265, 0.406, 15.081], [4.567, 8.162, 18.863], [2.197, 4.506, 24.306], [7.283, 6.205, 20.213], [-0.574, 6.249, 22.544], [3.667, 6.23, 18.901], [6.093, 7.875, 20.159], [1.775, 6.338, 15.942], [7.352, 9.6, 20.223], [8.676, 9.722, 18.773], [-0.572, 2.753, 22.543], [2.147, 9.752, 22.346], [0.81, 8.129, 20.397], [8.813, 4.501, 22.83], [0.655, 9.742, 18.298], [8.593, 7.976, 20.665], [9.719, 0.955, 18.212], [0.459, 1.559, 16.819], [7.448, 1.006, 24.305], [0.899, 9.751, 23.931], [-0.54, 8.07, 18.758], [0.842, 1.25, 19.704], [6.256, 5.684, 18.446], [8.813, 1.003, 22.83], [5.005, 1.003, 24.359], [6.149, 6.254, 23.932], [7.503, 2.901, 20.202], [2.198, 8.003, 24.304], [2.079, 6.341, 20.181], [2.197, 1.004, 24.299], [3.214, 0.958, 20.761], [7.444, 4.504, 24.302], [3.563, 4.504, 22.83], [8.666, 4.571, 20.692], [7.448, 8.003, 24.306], [7.397, 9.754, 22.348], [-0.497, 4.733, 18.949], [4.677, 2.753, 22.545], [2.148, 6.253, 22.347], [5.006, 8.006, 24.356], [6.113, 4.45, 20.517], [-0.576, 9.752, 22.544], [3.179, 9.547, 18.625], [3.565, 1.003, 22.828], [6.151, 9.753, 23.934], [4.676, 6.255, 22.542], [7.848, 3.621, 12.686], [4.26, 0.781, 14.536], [6.504, 10.108, 13.429], [9.251, 7.951, 16.722], [8.081, 1.199, 16.912], [0.874, 2.035, 14.792], [0.967, 4.401, 20.217], [2.415, 0.622, 17.263], [9.498, 3.194, 14.709], [1.472, 4.319, 12.352], [0.279, 4.448, 17.056], [7.661, 9.418, 12.641], [7.805, 1.958, 14.568], [1.128, 4.41, 14.722], [9.319, 0.546, 10.808], [2.769, 5.67, 13.894], [0.673, 5.319, 15.896], [3.565, 1.661, 11.14], [9.738, 4.618, 13.24], [4.71, 4.824, 14.113], [6.865, 10.299, 14.923], [4.509, 0.492, 16.602]]}, "run_times": ["melt and quench of 2 cells with the learned potential PET-MAD, 64 runs (166 atoms): 2,109 to 5,119 s each on 4 vCPUs (AMD EPYC, Intel Xeon).", "r²SCAN relaxation, 128 runs (166 atoms): 110 to 1,414 s each on 16 vCPUs (AMD EPYC, Intel Xeon).", "HSE06 single point, 4 runs (166 atoms): 738 to 1,141 s each on 16 vCPUs (Intel Xeon)."]}